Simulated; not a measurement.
{"formula": "CdS", "space_group": "F-43m", "property": "surface energy and band edges", "of": {"face": "(1 1 0)", "termination": "CdS, with CdS at 2.08 Å beneath it as cut"}, "method": {"name": "r²SCAN on a slab, with HSE06 for the band edges that are marked so", "program": "dft", "known_error": "In our tests on ten faces, ionisation energies were on average 0.4 eV off in HSE06 and 0.8 in r²SCAN, and up to 1.1 and 1.7 too low (MgO), and seven faces' affinities 0.3 and 0.4 eV off on average, and up to 0.9 and 1.2; the surface energy is untested."}, "notes": ["The cut breaks 8.2 Cd–S (2.55 Å) bonds per nm², for the two new faces together.", "The slab is bare and stoichiometric. A learned potential (PET-OMat) chose its cut and starting positions, from which r²SCAN relaxed it, with its middle held. A reconstruction may have been missed.", "The remaining notes are on the crystal's structure and ground state.", "The gap in r²SCAN is typically 20 to 30% too narrow, by our tests."], "values": {"surface_energy_J_per_m2": 0.46, "ionisation_energy_eV": 6.26, "electron_affinity_eV": 4.72, "ionisation_energy_hse06_eV": 6.64, "electron_affinity_hse06_eV": 4.53, "gap_at_face_eV": 1.54, "tensile_surface_stress_averaged_over_directions_N_per_m": 0.1, "outer_atoms_move_out_from_slab_middle_A": {"Cd": -0.46, "S": 0.15}}, "measured": ["Measured on CdS (P63mc): electron affinity 4.5 eV.", "Measured on CdS (P63mc): electron affinity 4.8 eV (single crystal, photoemission).", "Measured on CdS (phase not stated): ionisation energy 6.7 eV (single crystal, (110) face, 1x1 surface)."], "structure": {"cell": {"a": 5.878}, "sites": [["Cd", "4a", 0, 0, 0], ["S", "4c", 0.25, 0.25, 0.25]], "relaxed_in": "r²SCAN", "starting_structure": "a measured one from the Crystallography Open Database", "slab": {"atoms": 22, "thickness_A": 22.9, "surface_cell": {"a": 4.16, "b": 5.88, "gamma": 90.0}}}, "ground_state": {"method": "r²SCAN", "program": "dft", "energy_above_hull_meV_per_atom": 0, "magnetic_order": "none"}, "run_times": {"this_property": ["The learned potential PET-OMat, first guess at the structure, which DFT may not use (2 atoms): 10 s on 4 vCPUs (AMD EPYC).", "The learned potential PET-OMat, screening and relaxations of candidate slabs, 4 runs (at most 128 atoms): from 25 s (1 face) to 94 s (7 faces) on 16 vCPUs, summing to 3.6 min.", "r²SCAN relaxation in a fixed cell (16 atoms, 12 k-points, cell with vacuum, 3 steps): 77 s on 4 vCPUs (AMD EPYC).", "r²SCAN relaxation in a fixed cell, 3 runs (cell with vacuum, 3 steps): from 19 s (22 atoms, 12 k-points) to 67 s (20 atoms, 9 k-points) on 16 vCPUs, summing to 2.2 min.", "r²SCAN single point, 11 runs: from 3 s (2 atoms, 270 k-points) to 71 s (28 atoms, 16 k-points, cell with vacuum) on 4 vCPUs, summing to 4.5 min.", "r²SCAN single point, 9 runs: from 11 s (2 atoms, 3,822 k-points) to 17 min (72 atoms, 42 k-points, cell with vacuum) on 16 vCPUs, summing to 34 min.", "r²SCAN single point with band energies, 2 runs (cell with vacuum): 89 s (22 atoms, 20 k-points, bands at 33 k-points) and 94 s (28 atoms, 16 k-points, bands at 28 k-points) on 16 vCPUs (Intel Xeon).", "r²SCAN single point with band energies, 2 runs (2 atoms, bands at 1 k-point): 1 s (6×6×6 k-mesh) and 3 s (5×5×5 k-mesh) on 4 vCPUs (AMD EPYC).", "HSE06 single point, 3 runs: from 4 s (2 atoms, 6×6×6 k-mesh) to 2.0 min (16 atoms, 9 k-points, cell with vacuum) on 16 vCPUs, summing to 3.8 min.", "Together these used 13 vCPU-hours.", "These runs were for 5 cuts of its faces together."]}}